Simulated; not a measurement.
{"formula": "La6MoO12", "space_group": "R-3", "property": "point defect", "of": {"defect": "N on O's site", "site": ["O", "18f", 0.0403, 0.1754, 0.8939]}, "method": {"name": "HSE06 supercell at one k-point, with the atoms held where r²SCAN left them after a search in PBEsol, and corrected for its size", "program": "VASP 6.6.1, with our DFT code for the band gap and the permittivities, and pydefect 0.10.1 for the correction", "known_error": "Only two deep acceptors' levels were checked, which were 0.06 and 0.13 eV deeper than measured."}, "notes": ["VASP then ran HSE06 on six of the defect's structures and on the perfect cell, with the atoms held. Those are the states that were stable in r²SCAN or might become so, and the hybrid hasn't tested any other charge. The valence-band top is the perfect cell's highest level, moved by r²SCAN's step from its k-point to the true top, and the gap of 3.7 eV is HSE06's by our DFT code.", "Only the nearest neighbours are listed, so longer bonds may be left out.", "In such a compound of Mo, HSE06's gap may be too wide as well as too narrow, and the levels' depths err with it.", "The remaining notes are on the crystal's structure and ground state.", "The gap in r²SCAN is typically 20 to 30% too narrow, by our tests."], "caution": "Some of these results are doubtful; see the notes after them.", "structure": {"cell": {"a": 10.294, "c": 9.939}, "sites": [["La", "18f", 0.0482, 0.2566, 0.6486], ["Mo", "3a", 0, 0, 0], ["O", "18f", 0.0375, 0.2277, 0.4046], ["O", "18f", 0.0403, 0.1754, 0.8939]], "relaxed_in": "r²SCAN", "starting_structure": "a calculated one from the Alexandria database"}, "values": {"host_band_gap_eV": 3.72, "stable_charges": null, "transition_levels": [{"charges": "+3/+2", "above_valence_band_eV": 1.18, "below_conduction_band_eV": 2.55}, {"charges": "+2/-1", "above_valence_band_eV": null, "below_conduction_band_eV": null}]}, "ground_state": {"method": "r²SCAN", "program": "our DFT code", "energy_above_hull_meV_per_atom": 8, "magnetic_order": "none"}, "notes_on_the_results": {"notes": ["Charges from +3 to −1 were calculated, in a supercell of 57 atoms whose images lie 9.9 Å apart. There, at one mean-value k-point, away from Γ, VASP relaxed 19 defect structures with PBEsol, and then, with r²SCAN, the best at each charge that the defect held. A relaxation stops, often at its first step in the second functional, once it is predicted to gain under 4 meV more in the first or 8 meV in the second, and that gain is counted. One that runs out of steps may have up to 50 meV left. The size correction (after Kumagai and Oba) uses a static permittivity of 22 to 36 by axis. Of two sites it is on the one that is lowest at a charge of −1, by 1.73 eV in PBEsol. Its other charges were started only there, and on another site its levels may differ.", "The study in r²SCAN has these doubts. The closed shell at a charge of +1 came out unstable beside a stable open one, from whose structure it wasn't started. So a lower form or spin of it may have been missed, and its energy and levels aren't settled. That charge may be the lowest in mid-gap, so the energy there isn't settled. The hybrid ran only on its structures, so a level beside a charge of +1 isn't settled here either.", "As the Fermi level rises through the gap, the defect's charge seems to go from +3 to +2, then −1. (+3/+2) lies 1.18 eV above the valence-band top and 2.55 eV below the conduction-band bottom. (+2/−1) isn't settled, and came out 1.71 eV above the valence-band top and 2.01 eV below the conduction-band bottom. It takes more than one electron at once (negative U), and there the charge +1 lies 0.37 eV higher and 0 lies 0.80 eV higher.", "Counting from the valence-band top, the study from r²SCAN's energies, in the same gap, has (+3/+2) at 0.92 eV; (+2/−1) at 1.61 eV. Not all of that study's levels are settled.", "At a charge of −1, it has 1 Mo at 1.74 Å and 3 La at 2.58 to 2.80 Å, where O had 1 Mo at 1.95 Å and 3 La at 2.57 to 2.76 Å. At a charge of +2, with one unpaired electron and 58% of the atoms' spin on one N, it has 1 O at 1.36 Å, 1 Mo at 2.03 Å and 1 La at 2.57 Å, where O had 1 Mo at 1.95 Å and 3 La at 2.57 to 2.76 Å (of which 2 La are now 3.16 to 3.56 Å away), and lies 1.0 Å off the site. At a charge of +3, it has 2 O at 1.39 to 1.50 Å, 1 Mo at 1.98 Å and 1 La at 2.68 Å, where O had 1 Mo at 1.95 Å and 3 La at 2.57 to 2.76 Å (of which 2 La are now 3.04 to 3.91 Å away), and lies 1.3 Å off the site.", "At a charge of −1, HSE06 leaves a force of 0.9 eV/Å, net of any in the perfect cell, on an atom, so that state might gain up to some tenths of an eV by relaxing."]}, "run_times": {"this_property": ["Our DFT code, r²SCAN single point (19 atoms, 54 k-points): 9 s on 4 vCPUs (Intel Xeon 6975P-C).", "Our DFT code, HSE06 single point with band energies (19 atoms, 54 k-points, bands at 2 k-points): 2.5 min on 16 vCPUs (AMD EPYC).", "Our DFT code, r²SCAN single point with band energies (19 atoms, 81 k-points, bands at 4 k-points): 19 s on 4 vCPUs (Intel Xeon Platinum 8488C).", "Our DFT code, r²SCAN DFPT Γ-point phonons, permittivity and Born charges with their ground state (19 atoms, 54 k-points, further k-points of its own for the field's response): 2.0 min on 4 vCPUs (Intel Xeon 6975P-C).", "pydefect, finite-size charge corrections, 33 runs: 2 to 4 s each on 4 vCPUs (AMD EPYC), summing to 91 s.", "Its runs, timed or not, include those on the perfect crystal, and the semilocal search for the defect's structures."]}}